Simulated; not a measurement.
{"formula": "SrBiAlS4", "space_group": "P2_1/m", "property": "refractive index and optical absorption", "method": {"name": "r²SCAN+rVV10 by independent particles, moved to HSE06's gap, without excitons, local fields, phonons or spin–orbit coupling", "program": "dft", "known_error": "In our tests on 54 crystals with direct gaps over 1.2 eV, it missed the refractive index measured below the gap by 3% on average, while Abbe numbers were about a quarter too high, and absorption near the edge was often only half the measured."}, "notes": ["If p, d or f levels of Bi form a band edge, spin–orbit coupling mixes them, which can brighten a weak or forbidden transition, though not one that parity forbids, and can shrink the spread between polarisations.", "The onsets share the error of HSE06's gap. In our tests on 56 compounds of Tl, Pb or Bi, HSE06 without spin–orbit coupling missed the measured gap by 0.5 eV on average, and was usually too wide.", "Coordinates of k are in the reciprocal axes of the conventional cell.", "The remaining notes are on the crystal's structure and ground state.", "Without spin–orbit coupling, the gap in r²SCAN+rVV10 of a compound of Pb, Bi or Po can be far wider than the real one, as it is in PbTe and Bi₂Te₃.", "With spin–orbit coupling a gap in r²SCAN+rVV10 is usually too narrow, so it needn't be nearer the real one than the gap without."], "caution": "Some of these results are doubtful; see the notes after them.", "values": {"refractive_index_at_long_wavelengths": 2.6, "electronic_permittivity": 6.77, "refractive_index_at_589_nm": 2.83, "refractive_index_at_589_nm_by_polarisation": {"along b": 2.77, "at 35° from a": 2.85, "at 18° from c": 2.89}, "birefringence_at_long_wavelengths": 0.144, "birefringence_at_589_nm": 0.123, "abbe_number": null, "onset_of_direct_absorption_at_1_per_μm_eV": 2.74, "onset_above_band_gap_eV": 0.13, "onset_of_direct_absorption_at_10_per_μm_eV": 3.04, "direct_absorption_at_589_nm_per_μm": 0, "efficiency_of_an_ideal_solar_cell_0.5_μm_thick_by_direct_absorption_percent": 7.5}, "structure": {"cell": {"a": 6.597, "b": 6.722, "c": 8.035, "beta": 107.67}, "sites": [["Sr", "2e", 0.2431, 0.25, 0.4406], ["Bi", "2e", 0.2717, 0.25, 0.9574], ["Al", "2e", 0.7336, 0.25, 0.8114], ["S", "2e", 0.9396, 0.25, 0.0887], ["S", "2e", 0.9374, 0.25, 0.6372], ["S", "4f", 0.495, 0.0043, 0.2421]], "relaxed_in": "r²SCAN+rVV10", "starting_structure": "a calculated one from the Alexandria database"}, "ground_state": {"method": "r²SCAN+rVV10", "program": "dft", "energy_above_hull_meV_per_atom": 71, "magnetic_order": "none"}, "notes_on_the_results": {"notes": ["Every transition is moved up by 0.41 eV, which makes the least direct gap 2.70 eV, as in HSE06. The band gap in HSE06 is 2.61 eV, and without phonons nothing is absorbed between the two.", "The transition across r²SCAN+rVV10's least direct gap, at a point near k = (0.03, 0.31, −0.5), is weak: its Kane energy 2|p|²/m is 0.51 eV, as a mean over polarisations. The first transition at that point whose mean Kane energy is 1 eV or more lies 0.34 eV higher.", "Some polarisation reaches 1 per μm at 2.70 eV, and at 3.02 eV all of them do, a spread of 0.31 eV. The first polarisation lies along b and the last at 7° from c, 90° apart.", "Up to 10 eV, the mean ε₂, smoothed by 0.1 eV, has a peak of 11 at 4.7 eV.", "The mean index rises by 0.2409 from 656 to 486 nm, for an Abbe number of 7.6, which doesn't count, since the crystal absorbs at or near those wavelengths.", "Sunlight (AM1.5G) offers 4.9 mA/cm² above the band gap of 2.61 eV, of which a film 500 nm thick on a mirror, with no reflection at its front, absorbs 3.5 by direct transitions. With only the radiative loss of a perfect absorber with that gap, a film's efficiency would be 7.5%.", "Spin–orbit coupling, which is left out, narrows the least direct gap by 0.43 eV, and may move the onsets by as much. A solar cell's efficiency could be far from this one."]}, "run_times": {"this_property": ["HSE06 single point with band energies (14 atoms, 30 k-points, bands at 10 k-points): 19 s on 16 vCPUs (AMD EPYC).", "r²SCAN+rVV10 single point with independent-particle optics (14 atoms, 60 k-points, 125 bands, k·p interpolation between the k-points): 68 s on 4 vCPUs (AMD EPYC).", "r²SCAN+rVV10 single point with independent-particle optics (14 atoms, 60 k-points, 1 k-point for the optics, 35 empty bands): 34 s on 4 vCPUs (AMD EPYC).", "Together these used 12 vCPU-minutes."]}}